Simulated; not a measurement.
{"material": "amorphous BaTiO₃ on 4H-SiC", "family": "amorphous insulators on GaN and silicon carbide", "design": {"channel": "4H-SiC", "host": "Ba", "guest": "Ti", "share": 0.5, "nitrogen": 0}, "what": "one periodic stack of amorphous BaTiO₃ and 4H-SiC(0001), with two interfaces", "formula": "Ba18Ti18C120H24O66Si120", "method": "Quenched from the melt with the learned potential PET-MAD, and partly relaxed in r²SCAN with the channel's inner planes held. The barriers use this stack's line-up, HSE06 edges for the channel, and dielectric-dependent PBE0 edges for the vibrating glass. The channel is two mirrored halves, whose backs are capped with hydrogen and face each other across a gap.", "check_against_measurements": {"summary": "Barriers for holes were compared with 18 photoemission values from three groups, mostly of simple oxides on GaN. A change of insulator within one group's values was 0.63 eV off, against 1.03 eV for predicting no change, but among the metal oxides alone it was hardly better than predicting no change. Barriers for electrons failed the same check (1.6 eV off, no better than no change), and oxynitrides, the interface's own dipole and the other properties are unchecked.", "properties": {"barrier for holes": {"bar": "missed, with an error in a change of 0.63 eV, where 0.5 was allowed and predicting no change gives 1.03", "least_change_taken_as_resolved": "0.65 eV"}}, "failed": {"barrier for electrons": "an error in a change of 1.63 eV, against a bar of 0.50 and 1.60 for predicting no change"}}, "known_limit": "Against 12 measured cases on GaN and SiC, ten of this method's conduction edges were within about 0.8 eV, as often high as low. MgO's was about 3 eV too low, and that of an oxide of Al and Ti 1.5 eV too high. So a change in the barrier for electrons between insulators was no better than predicting none.", "caveats": ["By our own rule, a cell is partly crystallised if its cations' strongest Bragg peak is over half a perfect crystal's. Glassy ones have 0.15 to 0.4 of it, and some lie between.", "The hybrid's gaps of these glasses can miss those of real films by about 2 eV either way. Silica's is 9.9 eV against a measured 8.9 (Afanas'ev and Stesmans, 2000), and MgO's barriers on GaN are 2.3 eV for holes and 0.1 for electrons, against a measured 1.2 and 2.8 (Supardan and colleagues, 2019)."], "quench_ps": 13.8, "partly_crystallised": false, "strongest_bragg_peak_of_the_cations": 0.328, "barriers_ev": {"electrons": 0.35, "holes": 2.402}, "r2scan_gap_at_one_k_point_ev": 1.853, "largest_force_left_ev_angstrom": 0.072, "structure_from_learned_potential": {"lattice_angstrom": [[9.228, 5.328, 0.0], [-9.228, 5.328, 0.0], [0.0, 0.0, 47.442]], "sites_fractional": [["Si", 0.0018, 0.4988, 0.5788], ["Si", 0.1694, 0.8315, 0.5768], ["Si", 0.0078, 0.0052, 0.5769], ["Si", 0.1618, 0.3304, 0.5784], ["Si", 0.3349, 0.6677, 0.581], ["Si", 0.3343, 0.172, 0.5773], ["Si", 0.4996, 0.5022, 0.5786], ["Si", 0.6754, 0.8401, 0.5801], ["Si", 0.5004, 0.0119, 0.5777], ["Si", 0.6658, 0.3355, 0.5786], ["Si", 0.8339, 0.668, 0.5697], ["Si", 0.8336, 0.1734, 0.5792], ["C", 0.1682, 0.6659, 0.5652], ["C", 0.3301, 0.0018, 0.5638], ["C", 0.1693, 0.1693, 0.5633], ["C", 0.3326, 0.5013, 0.5655], ["C", 0.5036, 0.8385, 0.567], ["C", 0.5014, 0.3362, 0.5646], ["C", 0.6676, 0.6704, 0.5643], ["C", 0.8386, 0.0058, 0.5656], ["C", 0.6688, 0.1725, 0.564], ["C", 0.8344, 0.5007, 0.5646], ["C", 0.0024, 0.8343, 0.5639], ["C", 0.9989, 0.3349, 0.5641], ["Si", 0.1677, 0.666, 0.5251], ["Si", 0.3329, 0.0003, 0.5244], ["Si", 0.1672, 0.1676, 0.5243], ["Si", 0.3326, 0.5001, 0.5255], ["Si", 0.5006, 0.8342, 0.526], ["Si", 0.4996, 0.3332, 0.5248], ["Si", 0.6657, 0.6674, 0.524], ["Si", 0.834, 0.0018, 0.5254], ["Si", 0.6671, 0.1676, 0.5248], ["Si", 0.8333, 0.4987, 0.5241], ["Si", 0.0012, 0.8342, 0.5236], ["Si", 0.9999, 0.3335, 0.5249], ["C", 0.1667, 0.5, 0.5114], ["C", 0.3333, 0.8333, 0.5114], ["C", 0.1667, 1.0, 0.5114], ["C", 0.3333, 0.3333, 0.5114], ["C", 0.5, 0.6667, 0.5114], ["C", 0.5, 0.1667, 0.5114], ["C", 0.6667, 0.5, 0.5114], ["C", 0.8333, 0.8333, 0.5114], ["C", 0.6667, 1.0, 0.5114], ["C", 0.8333, 0.3333, 0.5114], ["C", 0.0, 0.6667, 0.5114], ["C", 0.0, 0.1667, 0.5114], ["Si", 0.1667, 0.5, 0.4715], ["Si", 0.3333, 0.8333, 0.4715], ["Si", 0.1667, 1.0, 0.4715], ["Si", 0.3333, 0.3333, 0.4715], ["Si", 0.5, 0.6667, 0.4715], ["Si", 0.5, 0.1667, 0.4715], ["Si", 0.6667, 0.5, 0.4715], ["Si", 0.8333, 0.8333, 0.4715], ["Si", 0.6667, 1.0, 0.4715], ["Si", 0.8333, 0.3333, 0.4715], ["Si", 0.0, 0.6667, 0.4715], ["Si", 0.0, 0.1667, 0.4715], ["C", 0.1667, 0.6667, 0.4582], ["C", 0.3333, 0.0, 0.4582], ["C", 0.1667, 0.1667, 0.4582], ["C", 0.3333, 0.5, 0.4582], ["C", 0.5, 0.8333, 0.4582], ["C", 0.5, 0.3333, 0.4582], ["C", 0.6667, 0.6667, 0.4582], ["C", 0.8333, 0.0, 0.4582], ["C", 0.6667, 0.1667, 0.4582], ["C", 0.8333, 0.5, 0.4582], ["C", 0.0, 0.8333, 0.4582], ["C", 0.0, 0.3333, 0.4582], ["Si", 0.1667, 0.6667, 0.4184], ["Si", 0.3333, 0.0, 0.4184], ["Si", 0.1667, 0.1667, 0.4184], ["Si", 0.3333, 0.5, 0.4184], ["Si", 0.5, 0.8333, 0.4184], ["Si", 0.5, 0.3333, 0.4184], ["Si", 0.6667, 0.6667, 0.4184], ["Si", 0.8333, 0.0, 0.4184], ["Si", 0.6667, 0.1667, 0.4184], ["Si", 0.8333, 0.5, 0.4184], ["Si", 0.0, 0.8333, 0.4184], ["Si", 0.0, 0.3333, 0.4184], ["C", 1.0, 0.5, 0.4053], ["C", 0.1667, 0.8333, 0.4053], ["C", 0.0, 0.0, 0.4053], ["C", 0.1667, 0.3333, 0.4053], ["C", 0.3333, 0.6667, 0.4053], ["C", 0.3333, 0.1667, 0.4053], ["C", 0.5, 0.5, 0.4053], ["C", 0.6667, 0.8333, 0.4053], ["C", 0.5, 1.0, 0.4053], ["C", 0.6667, 0.3333, 0.4053], ["C", 0.8333, 0.6667, 0.4053], ["C", 0.8333, 0.1667, 0.4053], ["Si", 1.0, 0.5, 0.3653], ["Si", 0.1667, 0.8333, 0.3653], ["Si", 0.0, 0.0, 0.3653], ["Si", 0.1667, 0.3333, 0.3653], ["Si", 0.3333, 0.6667, 0.3653], ["Si", 0.3333, 0.1667, 0.3653], ["Si", 0.5, 0.5, 0.3653], ["Si", 0.6667, 0.8333, 0.3653], ["Si", 0.5, 1.0, 0.3653], ["Si", 0.6667, 0.3333, 0.3653], ["Si", 0.8333, 0.6667, 0.3653], ["Si", 0.8333, 0.1667, 0.3653], ["C", 0.1667, 0.6667, 0.3521], ["C", 0.3333, 0.0, 0.3521], ["C", 0.1667, 0.1667, 0.3521], ["C", 0.3333, 0.5, 0.3521], ["C", 0.5, 0.8333, 0.3521], ["C", 0.5, 0.3333, 0.3521], ["C", 0.6667, 0.6667, 0.3521], ["C", 0.8333, 0.0, 0.3521], ["C", 0.6667, 0.1667, 0.3521], ["C", 0.8333, 0.5, 0.3521], ["C", 0.0, 0.8333, 0.3521], ["C", 0.0, 0.3333, 0.3521], ["H", 0.1667, 0.6667, 0.3295], ["H", 0.3333, 0.0, 0.3295], ["H", 0.1667, 0.1667, 0.3295], ["H", 0.3333, 0.5, 0.3295], ["H", 0.5, 0.8333, 0.3295], ["H", 0.5, 0.3333, 0.3295], ["H", 0.6667, 0.6667, 0.3295], ["H", 0.8333, 0.0, 0.3295], ["H", 0.6667, 0.1667, 0.3295], ["H", 0.8333, 0.5, 0.3295], ["H", 0.0, 0.8333, 0.3295], ["H", 0.0, 0.3333, 0.3295], ["Si", 0.0015, 0.5053, 0.9995], ["Si", 0.1686, 0.8395, 0.0018], ["Si", 0.9987, 0.0025, 0.0007], ["Si", 0.1699, 0.3352, 0.9998], ["Si", 0.3335, 0.6706, 0.9999], ["Si", 0.3343, 0.1699, 0.0008], ["Si", 0.4978, 0.5023, 0.9986], ["Si", 0.6614, 0.8356, 0.9992], ["Si", 0.4993, 0.004, 0.0007], ["Si", 0.666, 0.3321, 0.9989], ["Si", 0.8317, 0.6691, 0.9999], ["Si", 0.8307, 0.169, 0.9982], ["C", 0.1664, 0.67, 0.0135], ["C", 0.3338, 0.0038, 0.0142], ["C", 0.1663, 0.1679, 0.0138], ["C", 0.3325, 0.503, 0.0132], ["C", 0.4982, 0.8365, 0.0137], ["C", 0.5011, 0.3361, 0.0128], ["C", 0.6663, 0.6699, 0.0123], ["C", 0.8315, 0.0023, 0.0123], ["C", 0.6669, 0.1684, 0.0135], ["C", 0.8327, 0.5018, 0.0124], ["C", 0.9984, 0.8352, 0.0135], ["C", 0.0005, 0.3363, 0.0115], ["Si", 0.1666, 0.6669, 0.0532], ["Si", 0.3337, 0.0008, 0.0536], ["Si", 0.1667, 0.1671, 0.0533], ["Si", 0.3333, 0.5005, 0.0528], ["Si", 0.4998, 0.8338, 0.0531], ["Si", 0.5004, 0.3339, 0.0527], ["Si", 0.6665, 0.6672, 0.0526], ["Si", 0.8327, 0.0005, 0.0526], ["Si", 0.6669, 0.167, 0.0529], ["Si", 0.833, 0.5001, 0.0527], ["Si", 0.9993, 0.8335, 0.0533], ["Si", 0.9999, 0.3339, 0.0523], ["C", 0.1667, 0.5, 0.0662], ["C", 0.3333, 0.8333, 0.0662], ["C", 0.1667, 1.0, 0.0662], ["C", 0.3333, 0.3333, 0.0662], ["C", 0.5, 0.6667, 0.0662], ["C", 0.5, 0.1667, 0.0662], ["C", 0.6667, 0.5, 0.0662], ["C", 0.8333, 0.8333, 0.0662], ["C", 0.6667, 1.0, 0.0662], ["C", 0.8333, 0.3333, 0.0662], ["C", 0.0, 0.6667, 0.0662], ["C", 0.0, 0.1667, 0.0662], ["Si", 0.1667, 0.5, 0.1061], ["Si", 0.3333, 0.8333, 0.1061], ["Si", 0.1667, 1.0, 0.1061], ["Si", 0.3333, 0.3333, 0.1061], ["Si", 0.5, 0.6667, 0.1061], ["Si", 0.5, 0.1667, 0.1061], ["Si", 0.6667, 0.5, 0.1061], ["Si", 0.8333, 0.8333, 0.1061], ["Si", 0.6667, 1.0, 0.1061], ["Si", 0.8333, 0.3333, 0.1061], ["Si", 0.0, 0.6667, 0.1061], ["Si", 0.0, 0.1667, 0.1061], ["C", 0.1667, 0.6667, 0.1194], ["C", 0.3333, 0.0, 0.1194], ["C", 0.1667, 0.1667, 0.1194], ["C", 0.3333, 0.5, 0.1194], ["C", 0.5, 0.8333, 0.1194], ["C", 0.5, 0.3333, 0.1194], ["C", 0.6667, 0.6667, 0.1194], ["C", 0.8333, 0.0, 0.1194], ["C", 0.6667, 0.1667, 0.1194], ["C", 0.8333, 0.5, 0.1194], ["C", 0.0, 0.8333, 0.1194], ["C", 0.0, 0.3333, 0.1194], ["Si", 0.1667, 0.6667, 0.1592], ["Si", 0.3333, 0.0, 0.1592], ["Si", 0.1667, 0.1667, 0.1592], ["Si", 0.3333, 0.5, 0.1592], ["Si", 0.5, 0.8333, 0.1592], ["Si", 0.5, 0.3333, 0.1592], ["Si", 0.6667, 0.6667, 0.1592], ["Si", 0.8333, 0.0, 0.1592], ["Si", 0.6667, 0.1667, 0.1592], ["Si", 0.8333, 0.5, 0.1592], ["Si", 0.0, 0.8333, 0.1592], ["Si", 0.0, 0.3333, 0.1592], ["C", 1.0, 0.5, 0.1724], ["C", 0.1667, 0.8333, 0.1724], ["C", 0.0, 0.0, 0.1724], ["C", 0.1667, 0.3333, 0.1724], ["C", 0.3333, 0.6667, 0.1724], ["C", 0.3333, 0.1667, 0.1724], ["C", 0.5, 0.5, 0.1724], ["C", 0.6667, 0.8333, 0.1724], ["C", 0.5, 1.0, 0.1724], ["C", 0.6667, 0.3333, 0.1724], ["C", 0.8333, 0.6667, 0.1724], ["C", 0.8333, 0.1667, 0.1724], ["Si", 1.0, 0.5, 0.2123], ["Si", 0.1667, 0.8333, 0.2123], ["Si", 0.0, 0.0, 0.2123], ["Si", 0.1667, 0.3333, 0.2123], ["Si", 0.3333, 0.6667, 0.2123], ["Si", 0.3333, 0.1667, 0.2123], ["Si", 0.5, 0.5, 0.2123], ["Si", 0.6667, 0.8333, 0.2123], ["Si", 0.5, 1.0, 0.2123], ["Si", 0.6667, 0.3333, 0.2123], ["Si", 0.8333, 0.6667, 0.2123], ["Si", 0.8333, 0.1667, 0.2123], ["C", 0.1667, 0.6667, 0.2256], ["C", 0.3333, 0.0, 0.2256], ["C", 0.1667, 0.1667, 0.2256], ["C", 0.3333, 0.5, 0.2256], ["C", 0.5, 0.8333, 0.2256], ["C", 0.5, 0.3333, 0.2256], ["C", 0.6667, 0.6667, 0.2256], ["C", 0.8333, 0.0, 0.2256], ["C", 0.6667, 0.1667, 0.2256], ["C", 0.8333, 0.5, 0.2256], ["C", 0.0, 0.8333, 0.2256], ["C", 0.0, 0.3333, 0.2256], ["H", 0.1667, 0.6667, 0.2481], ["H", 0.3333, 0.0, 0.2481], ["H", 0.1667, 0.1667, 0.2481], ["H", 0.3333, 0.5, 0.2481], ["H", 0.5, 0.8333, 0.2481], ["H", 0.5, 0.3333, 0.2481], ["H", 0.6667, 0.6667, 0.2481], ["H", 0.8333, 0.0, 0.2481], ["H", 0.6667, 0.1667, 0.2481], ["H", 0.8333, 0.5, 0.2481], ["H", 0.0, 0.8333, 0.2481], ["H", 0.0, 0.3333, 0.2481], ["O", 0.1117, 0.7861, 0.7918], ["Ti", 0.3111, 0.5568, 0.8413], ["Ti", 0.0157, 0.6919, 0.9486], ["O", 0.3253, 0.1606, 0.9661], ["Ba", 0.4277, 0.4085, 0.7215], ["Ba", 0.1733, 0.1491, 0.8667], ["O", 0.0024, 0.0079, 0.9656], ["Ba", 0.1384, 0.6549, 0.6558], ["O", 0.166, 0.8472, 0.9668], ["O", 0.1979, 0.3039, 0.7542], ["O", 0.5719, 0.7032, 0.7365], ["Ba", 0.5318, 0.8996, 0.6436], ["O", 0.6707, 0.3223, 0.9647], ["O", 0.2396, 0.4279, 0.8685], ["O", 0.3377, 0.8645, 0.9229], ["O", 0.5147, 0.3619, 0.6613], ["O", 0.0405, 0.1958, 0.8055], ["O", 0.9439, 0.6595, 0.8403], ["O", 0.7224, 0.2387, 0.738], ["O", 0.6711, 0.3492, 0.613], ["Ti", 0.4668, 0.3983, 0.8017], ["O", 0.4937, 0.5028, 0.9653], ["O", 0.1681, 0.8745, 0.8613], ["Ti", 0.1463, 0.3558, 0.7859], ["O", 0.4751, 0.7129, 0.8497], ["O", 0.5037, 0.9321, 0.7212], ["O", 0.4927, 0.0459, 0.6105], ["Ti", 0.4826, 0.8252, 0.941], ["O", 0.5494, 0.413, 0.7692], ["Ba", 0.817, 0.9219, 0.9222], ["O", 0.0835, 0.9377, 0.6621], ["O", 0.7719, 0.6271, 0.8832], ["Ba", 0.0981, 0.0088, 0.7666], ["O", 0.6653, 0.2024, 0.6582], ["O", 0.8482, 0.6759, 0.9642], ["O", 0.9882, 0.4915, 0.6127], ["O", 0.1857, 0.198, 0.6933], ["O", 0.1848, 0.6183, 0.83], ["Ba", 0.8443, 0.5452, 0.7815], ["Ti", 0.2347, 0.0579, 0.6931], ["Ti", 0.5218, 0.2242, 0.6421], ["O", 0.0769, 0.1957, 0.9158], ["O", 0.4264, 0.1699, 0.7143], ["Ti", 0.1515, 0.1524, 0.9446], ["O", 0.5127, 0.514, 0.612], ["O", 0.6391, 0.0084, 0.92], ["O", 0.1773, 0.3214, 0.9655], ["O", 0.6164, 0.4852, 0.8244], ["O", 0.8211, 0.1716, 0.9639], ["O", 0.2097, 0.0498, 0.9197], ["Ba", 0.3111, 0.428, 0.6479], ["O", 0.3284, 0.6682, 0.6151], ["O", 0.3329, 0.1753, 0.6125], ["Ti", 0.3554, 0.0323, 0.9374], ["O", 0.6426, 0.8376, 0.9652], ["Ti", 0.9637, 0.7604, 0.8764], ["Ba", 0.6121, 0.4662, 0.9274], ["O", 0.3598, 0.9175, 0.8214], ["Ti", 0.5369, 0.1126, 0.733], ["Ba", 0.7286, 0.6297, 0.6445], ["O", 0.9818, 0.3368, 0.6645], ["Ba", 0.1821, 0.4842, 0.9229], ["Ti", 0.1941, 0.9928, 0.6311], ["Ba", 0.7855, 0.1516, 0.7884], ["Ti", 0.1424, 0.7664, 0.8283], ["O", 0.155, 0.9305, 0.7197], ["Ba", 0.3528, 0.7713, 0.7735], ["O", 0.3357, 0.6809, 0.9657], ["O", 0.141, 0.3048, 0.6114], ["Ba", 0.9285, 0.0749, 0.6495], ["O", 0.9331, 0.9107, 0.8722], ["O", 0.0243, 0.4171, 0.7744], ["O", 0.6272, 0.8665, 0.7892], ["O", 0.6221, 0.1864, 0.8264], ["O", 0.8503, 0.0107, 0.7489], ["O", 0.8048, 0.3206, 0.9118], ["O", 0.1661, 0.8309, 0.612], ["Ti", 0.4523, 0.0983, 0.8085], ["O", 0.5073, 0.1692, 0.918], ["Ti", 0.7206, 0.833, 0.7613], ["Ti", 0.8485, 0.3504, 0.6424], ["O", 0.0132, 0.5317, 0.9643], ["Ba", 0.7212, 0.7599, 0.8337], ["Ti", 0.6962, 0.191, 0.9367], ["Ti", 0.5478, 0.7964, 0.7055], ["O", 0.6996, 0.8747, 0.6828], ["O", 0.8253, 0.183, 0.6132], ["O", 0.3962, 0.665, 0.6854], ["O", 0.8697, 0.5114, 0.6592], ["O", 0.0145, 0.6997, 0.9115], ["O", 0.6976, 0.8407, 0.6138], ["Ba", 0.9679, 0.2573, 0.7188], ["O", 0.3505, 0.0505, 0.6585], ["O", 0.4731, 0.064, 0.771], ["O", 0.354, 0.2007, 0.8125], ["O", 0.0366, 0.996, 0.6105], ["Ba", 0.456, 0.9212, 0.8749], ["O", 0.3374, 0.4812, 0.8052], ["Ba", 0.7668, 0.402, 0.8626], ["O", 0.4911, 0.0096, 0.9662], ["O", 0.826, 0.7687, 0.7789], ["O", 0.4804, 0.7147, 0.9144]]}, "structure_after_r2scan": {"lattice_angstrom": [[9.228, 5.328, 0.0], [-9.228, 5.328, 0.0], [0.0, 0.0, 47.442]], "sites_fractional": [["Si", 0.9994, 0.4949, 0.5788], ["Si", 0.1673, 0.8275, 0.5763], ["Si", 0.0059, 0.0019, 0.5765], ["Si", 0.1598, 0.3269, 0.5781], ["Si", 0.3314, 0.6627, 0.5807], ["Si", 0.3321, 0.1676, 0.5773], ["Si", 0.4967, 0.4979, 0.5788], ["Si", 0.6731, 0.8368, 0.58], ["Si", 0.4993, 0.0067, 0.578], ["Si", 0.6629, 0.3309, 0.5785], ["Si", 0.8323, 0.6653, 0.5692], ["Si", 0.8324, 0.17, 0.5788], ["C", 0.1658, 0.6621, 0.565], ["C", 0.3297, 0.9987, 0.564], ["C", 0.1682, 0.1664, 0.5633], ["C", 0.3309, 0.4979, 0.5654], ["C", 0.5013, 0.8345, 0.5671], ["C", 0.4994, 0.333, 0.5648], ["C", 0.6653, 0.6668, 0.5647], ["C", 0.8369, 0.0025, 0.5656], ["C", 0.6668, 0.1686, 0.5641], ["C", 0.8322, 0.4975, 0.565], ["C", 0.001, 0.8315, 0.5636], ["C", 0.9976, 0.3323, 0.564], ["Si", 0.1673, 0.6651, 0.5251], ["Si", 0.333, 0.9998, 0.5245], ["Si", 0.1671, 0.1673, 0.5243], ["Si", 0.3322, 0.4993, 0.5255], ["Si", 0.5003, 0.8337, 0.526], ["Si", 0.499, 0.3324, 0.525], ["Si", 0.6654, 0.6667, 0.524], ["Si", 0.8339, 0.0014, 0.5253], ["Si", 0.6666, 0.1669, 0.5249], ["Si", 0.833, 0.4983, 0.524], ["Si", 0.0008, 0.8337, 0.5234], ["Si", 0.9999, 0.3332, 0.5249], ["C", 0.1667, 0.5, 0.5114], ["C", 0.3333, 0.8333, 0.5114], ["C", 0.1667, 1.0, 0.5114], ["C", 0.3333, 0.3333, 0.5114], ["C", 0.5, 0.6667, 0.5114], ["C", 0.5, 0.1667, 0.5114], ["C", 0.6667, 0.5, 0.5114], ["C", 0.8333, 0.8333, 0.5114], ["C", 0.6667, 1.0, 0.5114], ["C", 0.8333, 0.3333, 0.5114], ["C", 0.0, 0.6667, 0.5114], ["C", 0.0, 0.1667, 0.5114], ["Si", 0.1667, 0.5, 0.4715], ["Si", 0.3333, 0.8333, 0.4715], ["Si", 0.1667, 1.0, 0.4715], ["Si", 0.3333, 0.3333, 0.4715], ["Si", 0.5, 0.6667, 0.4715], ["Si", 0.5, 0.1667, 0.4715], ["Si", 0.6667, 0.5, 0.4715], ["Si", 0.8333, 0.8333, 0.4715], ["Si", 0.6667, 1.0, 0.4715], ["Si", 0.8333, 0.3333, 0.4715], ["Si", 0.0, 0.6667, 0.4715], ["Si", 0.0, 0.1667, 0.4715], ["C", 0.1667, 0.6667, 0.4582], ["C", 0.3333, 0.0, 0.4582], ["C", 0.1667, 0.1667, 0.4582], ["C", 0.3333, 0.5, 0.4582], ["C", 0.5, 0.8333, 0.4582], ["C", 0.5, 0.3333, 0.4582], ["C", 0.6667, 0.6667, 0.4582], ["C", 0.8333, 0.0, 0.4582], ["C", 0.6667, 0.1667, 0.4582], ["C", 0.8333, 0.5, 0.4582], ["C", 0.0, 0.8333, 0.4582], ["C", 0.0, 0.3333, 0.4582], ["Si", 0.1667, 0.6667, 0.4184], ["Si", 0.3333, 0.0, 0.4184], ["Si", 0.1667, 0.1667, 0.4184], ["Si", 0.3333, 0.5, 0.4184], ["Si", 0.5, 0.8333, 0.4184], ["Si", 0.5, 0.3333, 0.4184], ["Si", 0.6667, 0.6667, 0.4184], ["Si", 0.8333, 0.0, 0.4184], ["Si", 0.6667, 0.1667, 0.4184], ["Si", 0.8333, 0.5, 0.4184], ["Si", 0.0, 0.8333, 0.4184], ["Si", 0.0, 0.3333, 0.4184], ["C", 1.0, 0.5, 0.4053], ["C", 0.1667, 0.8333, 0.4053], ["C", 0.0, 0.0, 0.4053], ["C", 0.1667, 0.3333, 0.4053], ["C", 0.3333, 0.6667, 0.4053], ["C", 0.3333, 0.1667, 0.4053], ["C", 0.5, 0.5, 0.4053], ["C", 0.6667, 0.8333, 0.4053], ["C", 0.5, 1.0, 0.4053], ["C", 0.6667, 0.3333, 0.4053], ["C", 0.8333, 0.6667, 0.4053], ["C", 0.8333, 0.1667, 0.4053], ["Si", 1.0, 0.5, 0.3653], ["Si", 0.1667, 0.8333, 0.3653], ["Si", 0.0, 0.0, 0.3653], ["Si", 0.1667, 0.3333, 0.3653], ["Si", 0.3333, 0.6667, 0.3653], ["Si", 0.3333, 0.1667, 0.3653], ["Si", 0.5, 0.5, 0.3653], ["Si", 0.6667, 0.8333, 0.3653], ["Si", 0.5, 1.0, 0.3653], ["Si", 0.6667, 0.3333, 0.3653], ["Si", 0.8333, 0.6667, 0.3653], ["Si", 0.8333, 0.1667, 0.3653], ["C", 0.1667, 0.6667, 0.3521], ["C", 0.3333, 0.0, 0.3521], ["C", 0.1667, 0.1667, 0.3521], ["C", 0.3333, 0.5, 0.3521], ["C", 0.5, 0.8333, 0.3521], ["C", 0.5, 0.3333, 0.3521], ["C", 0.6667, 0.6667, 0.3521], ["C", 0.8333, 0.0, 0.3521], ["C", 0.6667, 0.1667, 0.3521], ["C", 0.8333, 0.5, 0.3521], ["C", 0.0, 0.8333, 0.3521], ["C", 0.0, 0.3333, 0.3521], ["H", 0.1667, 0.6667, 0.3295], ["H", 0.3333, 0.0, 0.3295], ["H", 0.1667, 0.1667, 0.3295], ["H", 0.3333, 0.5, 0.3295], ["H", 0.5, 0.8333, 0.3295], ["H", 0.5, 0.3333, 0.3295], ["H", 0.6667, 0.6667, 0.3295], ["H", 0.8333, 0.0, 0.3295], ["H", 0.6667, 0.1667, 0.3295], ["H", 0.8333, 0.5, 0.3295], ["H", 0.0, 0.8333, 0.3295], ["H", 0.0, 0.3333, 0.3295], ["Si", 0.0014, 0.5024, 0.0004], ["Si", 0.1686, 0.8363, 0.0018], ["Si", 0.9989, 0.9992, 0.0009], ["Si", 0.1699, 0.3319, 0.9995], ["Si", 0.3331, 0.6671, 0.9999], ["Si", 0.3354, 0.1677, 0.0005], ["Si", 0.4991, 0.5011, 0.999], ["Si", 0.6621, 0.8336, 0.9997], ["Si", 0.5, 0.0017, 0.0007], ["Si", 0.6668, 0.33, 0.9985], ["Si", 0.8319, 0.6669, 0.0002], ["Si", 0.832, 0.1669, 0.999], ["C", 0.167, 0.6679, 0.0135], ["C", 0.3342, 0.0016, 0.0138], ["C", 0.167, 0.1656, 0.0135], ["C", 0.3323, 0.5, 0.013], ["C", 0.498, 0.834, 0.0137], ["C", 0.5019, 0.3342, 0.0126], ["C", 0.667, 0.6685, 0.0126], ["C", 0.8325, 0.0003, 0.0125], ["C", 0.6673, 0.1665, 0.0134], ["C", 0.8325, 0.4996, 0.0124], ["C", 0.9991, 0.8329, 0.0135], ["C", 0.0016, 0.3342, 0.0117], ["Si", 0.1669, 0.6667, 0.0532], ["Si", 0.3337, 0.0003, 0.0534], ["Si", 0.1669, 0.1667, 0.0532], ["Si", 0.3329, 0.4998, 0.0527], ["Si", 0.4996, 0.8333, 0.0531], ["Si", 0.5005, 0.3334, 0.0525], ["Si", 0.6668, 0.6669, 0.0527], ["Si", 0.8328, 0.9999, 0.0527], ["Si", 0.6668, 0.1665, 0.0529], ["Si", 0.8326, 0.4995, 0.0527], ["Si", 0.9994, 0.833, 0.0533], ["Si", 0.0004, 0.3335, 0.0525], ["C", 0.1667, 0.5, 0.0662], ["C", 0.3333, 0.8333, 0.0662], ["C", 0.1667, 1.0, 0.0662], ["C", 0.3333, 0.3333, 0.0662], ["C", 0.5, 0.6667, 0.0662], ["C", 0.5, 0.1667, 0.0662], ["C", 0.6667, 0.5, 0.0662], ["C", 0.8333, 0.8333, 0.0662], ["C", 0.6667, 1.0, 0.0662], ["C", 0.8333, 0.3333, 0.0662], ["C", 0.0, 0.6667, 0.0662], ["C", 0.0, 0.1667, 0.0662], ["Si", 0.1667, 0.5, 0.1061], ["Si", 0.3333, 0.8333, 0.1061], ["Si", 0.1667, 1.0, 0.1061], ["Si", 0.3333, 0.3333, 0.1061], ["Si", 0.5, 0.6667, 0.1061], ["Si", 0.5, 0.1667, 0.1061], ["Si", 0.6667, 0.5, 0.1061], ["Si", 0.8333, 0.8333, 0.1061], ["Si", 0.6667, 1.0, 0.1061], ["Si", 0.8333, 0.3333, 0.1061], ["Si", 0.0, 0.6667, 0.1061], ["Si", 0.0, 0.1667, 0.1061], ["C", 0.1667, 0.6667, 0.1194], ["C", 0.3333, 0.0, 0.1194], ["C", 0.1667, 0.1667, 0.1194], ["C", 0.3333, 0.5, 0.1194], ["C", 0.5, 0.8333, 0.1194], ["C", 0.5, 0.3333, 0.1194], ["C", 0.6667, 0.6667, 0.1194], ["C", 0.8333, 0.0, 0.1194], ["C", 0.6667, 0.1667, 0.1194], ["C", 0.8333, 0.5, 0.1194], ["C", 0.0, 0.8333, 0.1194], ["C", 0.0, 0.3333, 0.1194], ["Si", 0.1667, 0.6667, 0.1592], ["Si", 0.3333, 0.0, 0.1592], ["Si", 0.1667, 0.1667, 0.1592], ["Si", 0.3333, 0.5, 0.1592], ["Si", 0.5, 0.8333, 0.1592], ["Si", 0.5, 0.3333, 0.1592], ["Si", 0.6667, 0.6667, 0.1592], ["Si", 0.8333, 0.0, 0.1592], ["Si", 0.6667, 0.1667, 0.1592], ["Si", 0.8333, 0.5, 0.1592], ["Si", 0.0, 0.8333, 0.1592], ["Si", 0.0, 0.3333, 0.1592], ["C", 1.0, 0.5, 0.1724], ["C", 0.1667, 0.8333, 0.1724], ["C", 0.0, 0.0, 0.1724], ["C", 0.1667, 0.3333, 0.1724], ["C", 0.3333, 0.6667, 0.1724], ["C", 0.3333, 0.1667, 0.1724], ["C", 0.5, 0.5, 0.1724], ["C", 0.6667, 0.8333, 0.1724], ["C", 0.5, 1.0, 0.1724], ["C", 0.6667, 0.3333, 0.1724], ["C", 0.8333, 0.6667, 0.1724], ["C", 0.8333, 0.1667, 0.1724], ["Si", 1.0, 0.5, 0.2123], ["Si", 0.1667, 0.8333, 0.2123], ["Si", 0.0, 0.0, 0.2123], ["Si", 0.1667, 0.3333, 0.2123], ["Si", 0.3333, 0.6667, 0.2123], ["Si", 0.3333, 0.1667, 0.2123], ["Si", 0.5, 0.5, 0.2123], ["Si", 0.6667, 0.8333, 0.2123], ["Si", 0.5, 1.0, 0.2123], ["Si", 0.6667, 0.3333, 0.2123], ["Si", 0.8333, 0.6667, 0.2123], ["Si", 0.8333, 0.1667, 0.2123], ["C", 0.1667, 0.6667, 0.2256], ["C", 0.3333, 0.0, 0.2256], ["C", 0.1667, 0.1667, 0.2256], ["C", 0.3333, 0.5, 0.2256], ["C", 0.5, 0.8333, 0.2256], ["C", 0.5, 0.3333, 0.2256], ["C", 0.6667, 0.6667, 0.2256], ["C", 0.8333, 0.0, 0.2256], ["C", 0.6667, 0.1667, 0.2256], ["C", 0.8333, 0.5, 0.2256], ["C", 0.0, 0.8333, 0.2256], ["C", 0.0, 0.3333, 0.2256], ["H", 0.1667, 0.6667, 0.2481], ["H", 0.3333, 0.0, 0.2481], ["H", 0.1667, 0.1667, 0.2481], ["H", 0.3333, 0.5, 0.2481], ["H", 0.5, 0.8333, 0.2481], ["H", 0.5, 0.3333, 0.2481], ["H", 0.6667, 0.6667, 0.2481], ["H", 0.8333, 0.0, 0.2481], ["H", 0.6667, 0.1667, 0.2481], ["H", 0.8333, 0.5, 0.2481], ["H", 0.0, 0.8333, 0.2481], ["H", 0.0, 0.3333, 0.2481], ["O", 0.1075, 0.7261, 0.7928], ["Ti", 0.3141, 0.5098, 0.8436], ["Ti", 0.0133, 0.6829, 0.9493], ["O", 0.328, 0.1568, 0.9656], ["Ba", 0.4408, 0.3628, 0.7204], ["Ba", 0.1652, 0.1043, 0.8672], ["O", 0.003, 0.9988, 0.9657], ["Ba", 0.1296, 0.6389, 0.655], ["O", 0.1652, 0.8391, 0.9665], ["O", 0.2066, 0.2517, 0.7571], ["O", 0.5816, 0.6559, 0.734], ["Ba", 0.5146, 0.8733, 0.6439], ["O", 0.672, 0.3187, 0.9642], ["O", 0.2576, 0.3882, 0.8719], ["O", 0.347, 0.8633, 0.9221], ["O", 0.5104, 0.3387, 0.6625], ["O", 0.0352, 0.1398, 0.8068], ["O", 0.9346, 0.6033, 0.8414], ["O", 0.7169, 0.1831, 0.7387], ["O", 0.664, 0.3378, 0.6133], ["Ti", 0.4597, 0.3441, 0.8022], ["O", 0.4976, 0.5053, 0.9657], ["O", 0.1575, 0.8311, 0.8602], ["Ti", 0.1446, 0.3008, 0.7875], ["O", 0.4777, 0.6702, 0.8498], ["O", 0.4976, 0.8792, 0.7227], ["O", 0.4928, 0.0346, 0.6112], ["Ti", 0.4827, 0.8152, 0.9418], ["O", 0.5478, 0.3602, 0.7703], ["Ba", 0.8125, 0.8968, 0.923], ["O", 0.0755, 0.9228, 0.6616], ["O", 0.7625, 0.5851, 0.8833], ["Ba", 0.099, 0.9565, 0.7666], ["O", 0.6626, 0.1833, 0.658], ["O", 0.8486, 0.6729, 0.9643], ["O", 0.9829, 0.4836, 0.6128], ["O", 0.189, 0.1701, 0.6958], ["O", 0.1802, 0.5654, 0.8348], ["Ba", 0.8417, 0.493, 0.7835], ["Ti", 0.2245, 0.0208, 0.6926], ["Ti", 0.5202, 0.2045, 0.6415], ["O", 0.0602, 0.1665, 0.9158], ["O", 0.418, 0.1139, 0.7153], ["Ti", 0.1501, 0.1425, 0.9448], ["O", 0.5067, 0.5064, 0.6123], ["O", 0.6484, 0.0042, 0.9201], ["O", 0.1735, 0.3124, 0.9648], ["O", 0.6072, 0.4333, 0.8252], ["O", 0.8271, 0.1699, 0.9646], ["O", 0.2197, 0.0488, 0.9191], ["Ba", 0.3022, 0.4, 0.6483], ["O", 0.3215, 0.6584, 0.6149], ["O", 0.3303, 0.1653, 0.6128], ["Ti", 0.3658, 0.0305, 0.9365], ["O", 0.6444, 0.8356, 0.9657], ["Ti", 0.9537, 0.7157, 0.8766], ["Ba", 0.5884, 0.4467, 0.9272], ["O", 0.3548, 0.8624, 0.8223], ["Ti", 0.5306, 0.0596, 0.7341], ["Ba", 0.7169, 0.6084, 0.6454], ["O", 0.9764, 0.3147, 0.665], ["Ba", 0.1262, 0.4386, 0.922], ["Ti", 0.1884, 0.9828, 0.6306], ["Ba", 0.7817, 0.0985, 0.7881], ["Ti", 0.1333, 0.7106, 0.83], ["O", 0.1374, 0.8842, 0.7174], ["Ba", 0.3535, 0.7182, 0.7757], ["O", 0.3337, 0.6747, 0.9654], ["O", 0.1367, 0.2986, 0.6111], ["Ba", 0.9069, 0.0481, 0.6478], ["O", 0.924, 0.867, 0.8722], ["O", 0.0248, 0.3612, 0.7739], ["O", 0.6271, 0.814, 0.7879], ["O", 0.6173, 0.1281, 0.8277], ["O", 0.8552, 0.9639, 0.7488], ["O", 0.829, 0.3114, 0.9128], ["O", 0.1609, 0.8222, 0.6116], ["Ti", 0.4476, 0.043, 0.8096], ["O", 0.52, 0.1676, 0.9165], ["Ti", 0.7246, 0.7845, 0.7601], ["Ti", 0.8464, 0.3332, 0.6427], ["O", 0.0107, 0.5248, 0.965], ["Ba", 0.719, 0.7119, 0.833], ["Ti", 0.705, 0.1835, 0.9371], ["Ti", 0.5413, 0.748, 0.7049], ["O", 0.685, 0.8274, 0.6802], ["O", 0.8244, 0.1773, 0.6129], ["O", 0.3832, 0.6198, 0.6865], ["O", 0.8632, 0.4928, 0.6599], ["O", 0.0184, 0.6807, 0.912], ["O", 0.6939, 0.8366, 0.6138], ["Ba", 0.9804, 0.2214, 0.7196], ["O", 0.3432, 0.0272, 0.6581], ["O", 0.4688, 0.0093, 0.7722], ["O", 0.3519, 0.1477, 0.8138], ["O", 0.0342, 0.9894, 0.6102], ["Ba", 0.4628, 0.882, 0.8751], ["O", 0.3317, 0.4282, 0.8074], ["Ba", 0.7325, 0.3457, 0.8654], ["O", 0.4943, 0.0062, 0.9658], ["O", 0.8274, 0.7187, 0.7782], ["O", 0.4959, 0.7155, 0.9143]]}, "definitions": "The barrier for holes is the channel's valence edge less the insulator's, and that for electrons is the insulator's conduction edge less the channel's. By our own rule, the glass's valence edge passes over one filled level for every 20 anions, which in oxides usually puts it 0.2 to 0.7 eV under the highest, and with nitrogen can put it further. Its conduction edge passes over up to as many empty levels that are spread over fewer than ten atoms.", "run_times": ["r²SCAN and HSE06 on the channel's crystal (8 atoms): 8 s on 16 vCPUs (Intel Xeon).", "melt, quench and vibrations of the glass with PET-MAD, 6 runs (100 atoms): 1,839 to 3,179 s each on 4 vCPUs (AMD EPYC).", "r²SCAN relaxation of the glass in the DFT code, 6 runs (100 atoms): 161 to 1,033 s each on 16 vCPUs (AMD EPYC, Intel Xeon).", "levels of the glass in the DFT code, once with HSE06 and twice with dielectric-dependent PBE0, 6 runs (100 atoms): 462 to 707 s each on 16 vCPUs (AMD EPYC, Intel Xeon).", "melt and quench of the insulator on the channel with PET-MAD, 10 runs (270 atoms): 607 to 2,764 s each on 16 vCPUs (AMD EPYC, Intel Xeon).", "r²SCAN relaxation of the stack in the DFT code, 10 runs (366 atoms): 213 to 989 s each on 16 vCPUs (AMD EPYC, Intel Xeon)."]}